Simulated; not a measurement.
{"formula": "Co2Ga", "space_group": "Pnma", "property": "electric field gradients and quadrupole couplings", "method": {"name": "r²SCAN", "program": "dft", "known_error": "In our tests on 74 crystals, none a known magnet or with a U, 83 quadrupole couplings lay typically 10% from the measured ones, but small ones can be far off, and in four salts with nearly degenerate d orbitals Fe's Mössbauer splittings were mostly 1.6 to 3 times too large."}, "notes": ["The gradients are for atoms at rest. Vzz is the tensor's principal value of largest size. A coupling is the size of eQVzz/h, for the isotope's tabulated quadrupole moment Q (Stone, IAEA, INDC(NDS)-0833, 2021). A site's number counts its element's sites in the structure's order.", "The gradients are those of the magnetic state, whose order, uneven filling of the orbitals or slight distortion can give a site a gradient or an asymmetry that the structure's symmetry forbids. Where it makes a site's atoms differ, the largest is given. An NQR line leaves out the hyperfine field of that order, which would split it.", "The remaining notes are on the crystal's structure and ground state.", "r²SCAN puts the magnetic metals Cr, Fe and Co too low in energy beside many of their compounds, so one that has been made can seem unstable, most of all where that element is among its competing phases.", "r²SCAN can give a metal moments that are too large, or that the real one lacks, and can choose the wrong order."], "caution": "Some of these results are doubtful; see the notes after them.", "structure": {"cell": {"a": 5.107, "b": 3.682, "c": 7.61}, "sites": [["Co", "4c", 0.0926, 0.25, 0.2429], ["Co", "4c", 0.1405, 0.25, 0.5766], ["Ga", "4c", 0.1537, 0.25, 0.9056]], "relaxed_in": "r²SCAN", "starting_structure": "a calculated one from the Alexandria database"}, "values": {"sites": {"Co1": {"Vzz_1e21_V_per_m2": -3.42, "asymmetry": 0.83, "isotope": "59Co", "quadrupole_coupling_size_MHz": 34.8, "highest_NQR_line_MHz": 6.9}, "Co2": {"Vzz_1e21_V_per_m2": -1.23, "asymmetry": 0.53, "isotope": "59Co", "quadrupole_coupling_size_MHz": 12.5, "highest_NQR_line_MHz": 2.59}, "Ga": {"Vzz_1e21_V_per_m2": 3.39, "asymmetry": 0.6, "Vzz_axis": "at 43° to its shortest bond (to Co)", "isotope": "69Ga", "quadrupole_coupling_size_MHz": 14.0, "highest_NQR_line_MHz": 7.41}}}, "ground_state": {"method": "r²SCAN", "program": "dft", "energy_above_hull_meV_per_atom": 62, "magnetic_order": "ferromagnetic"}, "notes_on_the_results": {"notes": ["By Löwdin's projections, Ga's p orbital along the axis of Vzz holds 0.84 electrons, and the two across it 0.94 each on average. These counts move charge from anions to cations, so they compare only between sites with like neighbours, and to about 0.03 electron. In our tests an imbalance of under 0.2 electron followed the gradient poorly.", "At Co1 and Co2, a coarser mesh of k-points may change the gradient by up to a quarter, or by 0.04 × 10²¹ V/m² where it is small.", "Where the asymmetry is near 1, Vzz's sign and axis say little."]}, "run_times": {"this_property": ["r²SCAN single point with electric field gradients, with its SCF unconverged, 2 runs (12 atoms, 1,296 k-points, spin-polarised): 6.8 to 9.6 min each on 16 vCPUs (AMD EPYC).", "r²SCAN single point with electric field gradients (12 atoms, 1,296 k-points, spin-polarised): 4.7 min on 32 vCPUs (AMD EPYC).", "r²SCAN single point with electric field gradients (12 atoms, 630 k-points, spin-polarised): 6.3 min on 16 vCPUs (AMD EPYC).", "r²SCAN single point (12 atoms, 630 k-points, spin-polarised): 8.2 min on 16 vCPUs (Intel Xeon).", "Together these used 11 vCPU-hours."]}}